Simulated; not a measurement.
{"formula": "Ca2AmNbO6", "space_group": "Pc", "property": "magnetic ground state among collinear orders", "method": {"name": "r²SCAN", "program": "dft", "known_error": "On compounds of Ce, Yb and the actinides in our tests, it told rightly whether a magnet has a net moment or is an antiferromagnet in 29 of 41, and gave moments to 30 of 43 that have no magnetic order."}, "notes": ["The moments are spins alone, and a site's is that within a sphere whose radius is about 0.4 of its atom's shortest bond.", "The values with spin–orbit coupling rest on a further run, with no atom moved and the spins started along c. All the others leave it out.", "Nearly all the compounds of Am from which the hull is built are copies of like elements' compounds, so a missing competing phase is likelier than usual.", "A partly filled 5f shell has several states in r²SCAN, and a calculation can end in one that is up to 0.1 eV per atom above the lowest, with another gap and another ranking of the magnetic orders. In our tests against measurement, r²SCAN bound trivalent americium too weakly, by about 0.8 eV for each Am atom, and tetravalent by 0.4. So it can make americium divalent where it really isn't.", "The moments on americium are the spins alone, without the orbital moment. In trivalent americium, the usual kind, the orbital moment cancels the spin, so americium may really have no moment.", "r²SCAN puts the filled 5f levels of americium too high and the empty ones too low, so the real gap may be much wider than r²SCAN's, as it was by 1.5 to 2 eV in our tests of three dioxides.", "The ground state's two gaps alone don't show whether spin–orbit coupling has inverted the bands.", "With spin–orbit coupling a gap in r²SCAN is usually too narrow, unless the bands are inverted, so it needn't be nearer the real one than the gap without."], "caution": "Some of these results are doubtful; see the notes after them.", "values": {"magnetic_order": "ferromagnetic", "kind_of_order_is_decided_in_this_method": false, "net_moment_μB_per_formula_unit": 6.0, "magnetisation_T": 0.52, "site_moments_μB": {"Am": 5.32}, "with_spin_orbit": {"sizes_of_spin_moments_μB": {"Am": 5.13}, "net_spin_moment_μB_per_formula_unit": 5.83}, "without_it_on_the_same_k_points": {"sizes_of_spin_moments_μB": {"Am": 5.32}, "net_spin_moment_μB_per_formula_unit": 6.0}, "list_of_orders": [{"order": "parallel spins", "energy_meV_per_magnetic_atom": 0}, {"order": "spins opposed in none of the Am–Am pairs at 5.43 Å and all at 5.88 Å", "energy_meV_per_magnetic_atom": 0.4}, {"order": "spins opposed in half of the Am–Am pairs at 5.43 Å and none at 5.88 Å", "energy_meV_per_magnetic_atom": 2.6}, {"order": "spins opposed in half of the Am–Am pairs at 5.43 Å and all at 5.88 Å", "energy_meV_per_magnetic_atom": 2.7}, {"order": "spins opposed in all of the Am–Am pairs at 5.43 Å and none at 5.88 Å", "energy_meV_per_magnetic_atom": 2.9}]}, "structure": {"cell": {"a": 5.613, "b": 5.877, "c": 9.82, "beta": 124.44}, "sites": [["Ca", "2a", 0, 0.193, 0], ["Ca", "2a", 0.2353, 0.2506, 0.7488], ["Am", "2a", 0.4686, 0.3022, 0.4901], ["Nb", "2a", 0.7353, 0.2466, 0.2484], ["O", "2a", 0.085, 0.0693, 0.3089], ["O", "2a", 0.394, 0.4113, 0.2074], ["O", "2a", 0.5104, 0.0493, 0.6833], ["O", "2a", 0.6195, 0.3023, 0.0209], ["O", "2a", 0.8446, 0.1874, 0.4819], ["O", "2a", 0.9805, 0.4749, 0.8232]], "relaxed_in": "r²SCAN", "starting_structure": "a guess, made by putting other elements into another crystal's structure, with its cell estimated from like compounds, by learned potentials and a fit to DFT's volumes"}, "ground_state": {"method": "r²SCAN", "program": "dft", "energy_above_hull_meV_per_atom": 22}, "notes_on_the_results": {"notes": ["By their coarse meshes of k-points, the list's energies can be several meV off.", "The magnetic order is undecided, since the lowest states are too close to rank with confidence. One of them has opposed spins and no net moment, and the values are for another. The pairs that O bridges at over 140° are Am–O–Am at 5.43 Å (154°).", "This is the lowest state found from 13 collinear starts. The list's distances and energies, per Am, are from rougher runs with fewer k-points, on the structure relaxed from parallel spins. With the full k-points, and relaxed only where that promised a gain, the best other state lies 0.4 meV per Am higher. The gap depends on the order: in r²SCAN and on the same k-points, another state, with opposed spins and no net moment, has a gap that is 0.10 eV wider. In the rougher runs, an opposed order at +3.9 meV per Am has a gap in r²SCAN that is 0.16 eV wider than parallel spins'. The list leaves out further states, from +3.2 up."]}}